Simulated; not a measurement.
{"formula": "Fe2Si", "space_group": "P-3m1", "property": "dilute substitutional solute", "of": {"solute": "In"}, "method": {"name": "r²SCAN supercell, relaxed in a fixed cell and corrected for its strain", "program": "dft", "known_error": "In pure non-magnetic metals, plain r²SCAN missed 22 measured heats of solution by 0.13 eV on average and up to 0.5, 32 changes of volume by 0.6 Å³ and up to 3.8, with transition metals' the worst, and 18 bindings with a vacancy by 0.07 eV and up to 0.2, and all three heats at saturation were 0.3 to 0.7 eV too high; no compound was checked; no magnet was checked in this functional."}, "notes": ["One atom of In took the place of one of Si or Fe in an antiferromagnetic supercell of 84 atoms that repeats every 10.3 Å, and the atoms were relaxed in the fixed cell. Each of four unlike sites was calculated.", "An element's sites are numbered in the order in which the structure lists them.", "The remaining notes are on the crystal's structure and ground state.", "r²SCAN puts the magnetic metals Cr, Fe and Co too low in energy beside many of their compounds, so one that has been made can seem unstable, most of all where that element is among its competing phases.", "r²SCAN can give a metal moments that are too large, or that the real one lacks, and can choose the wrong order."], "structure": {"cell": {"a": 3.898, "c": 4.813}, "sites": [["Fe", "1a", 0, 0, 0], ["Fe", "1b", 0, 0, 0.5], ["Fe", "2d", "1/3", "2/3", 0.1789], ["Si", "2d", "1/3", "2/3", 0.6797]], "relaxed_in": "r²SCAN", "starting_structure": "a calculated one from the Materials Project"}, "values": {"replaces": "Si", "heat_of_solution_from_its_element_eV": 2.61, "chemical_potential_of_the_replaced_atom_for_that_heat_from_its_element_eV": -0.39, "heat_of_solution_at_saturation_eV": 2.61, "change_of_volume_Å3_per_solute_atom": 9.8}, "ground_state": {"method": "r²SCAN", "program": "dft", "energy_above_hull_meV_per_atom": 28, "magnetic_order": "antiferromagnetic"}, "notes_on_the_results": {"notes": ["Its heat of solution on Si is 2.61 eV, counted from tetragonal In (space group I4/mmm). By these energies the host lies above a mixture of other phases, and so can't grow in equilibrium. The conditions that those would set stand in for its growth, with a chemical potential, counted from the element at 0 K, of −0.39 eV for Si. The heat would be 2.77 eV on Fe1, 3.32 eV on Fe2 and 3.60 eV on Fe3. None of the compounds of In that were calculated would form first in that growth, so the heat at saturation is the same. The higher the heat at saturation, the less dissolves. The host lies 28 meV per atom above its competing phases of other formulas, and is taken as level with them for the chemical potentials, which is a convention: setting them by the host and some of those phases could move a heat by many times that much.", "With the In on Si, relaxing moves the nearest atoms: 11 Fe by 0.09 Å outwards on average. The In stays on the site, and as nearest neighbours has 11 Fe at 2.47 to 2.74 Å and 3 Si at 2.87 Å. By the cell's stress and the host's bulk modulus, each atom of In would swell the crystal by 9.8 Å³, or 93% of a mean atom's volume. For the fixed cell's strain, 0.05 eV has been taken off its energy there. For a large misfit, larger cells changed the heats by up to 0.2 eV in our three tests, and may change them by more. The In has next to no moment.", "On Fe1 the In would change the volume by +7.3 Å³, and has 8 Fe at 2.48 Å and 6 Si at 2.78 Å. On Fe2 it would change the volume by +15.3 Å³, and has 8 Fe at 2.49 to 2.71 Å and 6 Si at 2.61 Å. On Fe3 it would change the volume by +14.9 Å³, and has 9 Fe at 2.51 to 2.79 Å and 5 Si at 2.57 to 2.69 Å.", "No site between the atoms was calculated. Each cell was relaxed again after the In had been pushed 0.3 Å off its place, so that no symmetry could hold it. That gained no more than 0.02 eV. A lower form may still have been missed. Zero-point motion and the entropy of vibrations are left out."]}, "run_times": {"this_property": ["Choice of a supercell: 2 s on 16 vCPUs (AMD EPYC).", "r²SCAN single point (12 atoms, 1,260 k-points, spin-polarised): 83 s on 16 vCPUs (AMD EPYC).", "r²SCAN single point, 3 runs (spin-polarised): from 97 s (12 atoms, 1,260 k-points) to 12 min (84 atoms, 180 k-points) on 16 vCPUs (AMD EPYC), summing to 16 min.", "r²SCAN single point, 3 runs (84 atoms, 180 k-points, spin-polarised): 12 to 19 min each on 32 vCPUs (Intel Xeon), summing to 46 min.", "r²SCAN relaxation in a fixed cell, 12 runs (84 atoms, 3×3×3 k-mesh, spin-polarised): from 2.2 min (4 steps) to 7.2 min (5 steps) on 16 vCPUs (AMD EPYC), summing to 62 min.", "Together these used 45 vCPU-hours.", "Its runs, timed or not, include those on the perfect crystal, but not any shared ones behind its elements' energies and its competing phases."]}}